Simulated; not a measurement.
{"formula": "Fe7Si", "space_group": "I4/mmm", "property": "magnetic ground state among collinear orders", "method": {"name": "r²SCAN", "program": "dft", "known_error": "On metals of V to Ni other than oxides and halides in our tests, it told rightly whether a magnet has a net moment or is an antiferromagnet in 82 of 96, made strong magnets' net moments 14% too large on average, and gave moments to 13 of 22 that have no magnetic order. Its competing phases and elements may have used one too. Put on one zero, their energies agreed within 0.13 meV per atom in nine of ten, but about one magnetic run in fifty ended in another state."}, "notes": ["The moments are spins alone, and a site's is that within a sphere whose radius is about 0.4 of its atom's shortest bond.", "A label such as Fe1 counts that element's sites, in the structure's order.", "Moments that are too large can reverse the polarisation's sign, as they do in iron.", "r²SCAN puts the magnetic metals Cr, Fe and Co too low in energy beside many of their compounds, so one that has been made can seem unstable, most of all where that element is among its competing phases.", "In our tests r²SCAN made most magnetic metals' net moments too large, a few by over half. A weak moment can be several times too large, and even a large one may not be real."], "caution": "Some of these results are doubtful; see the notes after them.", "structure": {"cell": {"a": 4.049, "c": 11.242}, "sites": [["Fe", "2a", 0, 0, 0], ["Fe", "4e", 0, 0, 0.2533], ["Fe", "8g", 0, 0.5, 0.1256], ["Si", "2b", 0, 0, 0.5]], "relaxed_in": "r²SCAN", "starting_structure": "a guess, made by putting other elements into another crystal's structure, and relaxing or resizing it with learned potentials"}, "values": {"magnetic_order": "ferromagnetic", "kind_of_order_is_decided_in_this_method": true, "net_moment_μB_per_formula_unit": 17.58, "magnetisation_T": 2.22, "site_moments_μB": {"Fe1": 2.63, "Fe2": 2.72, "Fe3": 2.6, "Si": -0.11}, "spin_polarisation_at_fermi_level_percent": -33, "list_of_orders": [{"order": "parallel spins", "energy_meV_per_magnetic_atom": 0}, {"order": "spins opposed in none of the Fe2–Fe3 pairs at 2.44 Å, half of the Fe1–Fe3 pairs at 2.47 Å and none of the Fe2–Fe3 pairs at 2.48 Å", "energy_meV_per_magnetic_atom": 58}, {"order": "spins opposed in 1/4 of the Fe2–Fe3 pairs at 2.44 Å, 1/4 of the Fe1–Fe3 pairs at 2.47 Å and 1/4 of the Fe2–Fe3 pairs at 2.48 Å", "energy_meV_per_magnetic_atom": 146}, {"order": "spins opposed in all of the Fe2–Fe3 pairs at 2.44 Å, none of the Fe1–Fe3 pairs at 2.47 Å and none of the Fe2–Fe3 pairs at 2.48 Å", "energy_meV_per_magnetic_atom": 217}]}, "ground_state": {"method": "r²SCAN", "program": "dft", "energy_above_hull_meV_per_atom": 4}, "notes_on_the_results": {"notes": ["By their coarse meshes of k-points, the list's energies can be several meV off.", "The polarisation is averaged over about 0.1 eV, and is negative since it favours the minority spin.", "This is the lowest state found from 23 collinear starts. The list's distances and energies, per Fe, are from rougher runs with fewer k-points, on the structure relaxed from parallel spins. With the two compared states relaxed and with the full k-points, the best other state lies 57 meV per Fe higher. The list leaves out further states, from +163 up."]}}